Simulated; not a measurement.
{"formula": "Co3Mn3V2O16", "space_group": "P1", "property": "magnetic ordering temperature, exchange couplings and magnons", "method": {"name": "r²SCAN+U (U = 2.3 eV on Co, 1.7 eV on Mn and 1 eV on V) fit to collinear orders' energies, with a classical Monte Carlo", "program": "The DFT code and UppASD 6.0.2", "known_error": "On oxides and fluorides with a U it was mostly too low, and came within a quarter of the measured ordering temperature for 7 of 9 in our first test but only 1 of 11 in a second, where it gave 0.1 to 2 times the measured one, and it was far too high for a ferromagnetic iodide."}, "notes": ["These values belong to the calculated collinear order, which may well not be the real one, and another order would have others.", "The couplings are from the energies of collinear orders, with the relaxed crystal held. 26 runs were made, in cells of up to 48 atoms. The k-meshes have 24 to 48 points.", "The Curie–Weiss temperature is much rougher than an ordering temperature, and can have the wrong sign where couplings compete.", "A coupling's neighbours are the number of such pairs that an atom of its first site has, on average.", "With a U the couplings and magnons may still be too strong. Classical spins order too low, which can hide that in the temperature.", "An element's sites are numbered as they come in the structure.", "The remaining notes are on the crystal's structure and ground state.", "In our tests on oxides, the gap in r²SCAN with a U missed measured ones by 0.5 eV on average, and was about as often too wide as too narrow.", "r²SCAN+U can choose the wrong magnetic order, or give one to a crystal that really has none.", "With a U, an order of the d orbitals can distort a crystal far more than it really does."], "caution": "Some of these results are doubtful; see the notes after them.", "structure": {"cell": {"a": 5.62, "b": 5.638, "c": 8.711, "alpha": 88.95, "beta": 89.3, "gamma": 60.13}, "sites": [["Co", "1a", 0, 0, 0], ["Co", "1a", 0.1654, 0.6639, 0.4965], ["Co", "1a", 0.656, 0.1727, 0.4995], ["Mn", "1a", 0.4903, 0.9993, 0.9946], ["Mn", "1a", 0.6578, 0.6615, 0.4949], ["Mn", "1a", 0.9996, 0.4906, 0.9946], ["V", "1a", 0.1577, 0.1563, 0.7078], ["V", "1a", 0.4952, 0.4867, 0.2095], ["O", "1a", 0.1649, 0.1638, 0.109], ["O", "1a", 0.1757, 0.6567, 0.1155], ["O", "1a", 0.3085, 0.875, 0.8729], ["O", "1a", 0.3123, 0.3135, 0.8727], ["O", "1a", 0.343, 0.7964, 0.3737], ["O", "1a", 0.3474, 0.3568, 0.3747], ["O", "1a", 0.4803, 0.0037, 0.6149], ["O", "1a", 0.485, 0.5011, 0.6066], ["O", "1a", 0.6571, 0.6585, 0.1162], ["O", "1a", 0.658, 0.1718, 0.1172], ["O", "1a", 0.7854, 0.357, 0.3731], ["O", "1a", 0.8304, 0.8325, 0.8941], ["O", "1a", 0.832, 0.8343, 0.3967], ["O", "1a", 0.8715, 0.3119, 0.8733], ["O", "1a", 0.9961, 0.0053, 0.6156], ["O", "1a", 0.997, 0.4888, 0.6148]], "relaxed_in": "r²SCAN+U (U = 2.3 eV on Co, 1.7 eV on Mn and 1 eV on V)", "starting_structure": "a calculated one from the Alexandria database"}, "values": {"curie_temperature_K": 8.9, "mean_field_temperature_K": 71, "curie_weiss_temperature_K": 61, "model_keeps_the_order": true, "magnon_bandwidth_meV": 45, "mean_spins_with_what_they_induce_μB": {"Co2": 1.0, "Mn2": 3.0, "Mn3": 3.0, "Mn1": 3.0}, "chief_couplings": [{"pair": "Co2–Mn2", "distance_Å": 2.76, "neighbours": 1, "J_meV": 15.2}, {"pair": "Co2–Mn2", "distance_Å": 2.86, "neighbours": 1, "J_meV": 1.4}, {"pair": "Mn3–Mn1", "distance_Å": 2.77, "neighbours": 1, "J_meV": 11.4}, {"pair": "Mn3–Mn1", "distance_Å": 2.87, "neighbours": 1, "J_meV": 6.8}, {"pair": "Mn2–Mn3", "distance_Å": 4.67, "neighbours": 1, "J_meV": 0.9}]}, "ground_state": {"method": "r²SCAN+U", "program": "dft", "energy_above_hull_meV_per_atom": 97, "magnetic_order": "ferromagnetic", "kind_of_order_is_decided_in_this_method": false}, "notes_on_the_results": {"notes": ["They are fitted to E = −Σ J e·e over pairs of unit vectors, so a positive J favours parallel spins. There are 16 couplings, out to 5.4 Å, which take in those of longer bonds. Of the couplings, 11 are too small to tell from none, and taken as none. The fit misses the energies by 0.46 meV per spin, where those energies span 19 meV per spin. With only 7 of the couplings it misses by 0.50, so the others may be standing in for something else, and the results are rough.", "All of one atom's couplings add up to: Co2 +16.7, Mn2 +17.5, Mn3 +19.0, Mn1 +18.2 meV.", "In the model this order is stable against every small turn, so no spiral, canting or other order lies lower.", "In one direction its order has next to no stiffness, since its layers or chains are hardly coupled or since couplings cancel, and a lone layer or chain of such spins never quite orders. So the Monte Carlo's figure is only an estimate: the temperature at which the order spreads across the finite sample that was simulated, or across one of its layers. Whether and where the real crystal orders would depend on its anisotropy and on quantum fluctuations, which are left out.", "The magnons are from linear spin-wave theory without anisotropy, and some spins twist almost freely, at least in one direction, so no stiffness is given for the long waves.", "With the same couplings, quantum spins that all had one S would have mean-field and Curie–Weiss temperatures (S + 1)/S times as large as these classical ones. But the model's moments differ in size, and if the real spins do too, no such factor holds.", "The remaining notes are on the crystal's structure and ground state.", "The crystal's relaxation began in space group Cm with 24 atoms in the primitive cell, and didn't keep that symmetry.", "The magnetic order is undecided, since the lowest states are too close to rank with confidence."]}, "run_times": {"this_property": ["r²SCAN+U single point, 26 runs (spin-polarised): from 20 s (24 atoms, 48 k-points) to 4.8 min (48 atoms, 24 k-points) on 16 vCPUs (AMD EPYC), summing to 43 min.", "UppASD, classical Heisenberg Monte Carlo temperature scan with the model's ground state and spin waves (4 spins and 5 couplings per cell, supercells of some thousands of spins): 25 s on 16 vCPUs (AMD EPYC).", "Together these used 12 vCPU-hours."]}}